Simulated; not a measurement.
{"formula": "Cu4SnP10", "space_group": "R3m", "property": "barrier to an ion's migration", "of": {"ion": "Cu", "charge": 1, "mechanism": "vacancy", "path": "the easiest that leads in all three directions"}, "method": {"name": "r²SCAN in a supercell, on paths from nudged elastic bands in the learned potential PET-MAD", "program": "The DFT code, with UPET 0.3.1 and ASE 3.30 for the paths", "known_error": ""}, "notes": ["The barrier is the least energy, above the lowest form of one isolated vacancy, at which the hops that were found join into one network in three directions. The energy to make the vacancy, its binding to other defects, and zero-point motion are left out.", "The supercell has 60 atoms and repeats every 10.3 Å, with the crystal's lattice held. The vacancy is made by removing Cu⁺, against a uniform background charge, so no polaron goes with it.", "The potential's own figures and the size corrections come from structures that the learned potential PET-MAD relaxed and DFT didn't. The potential was trained on r²SCAN, and has no notion of charge.", "Each energy has its own size correction, for the strain between the defect and its periodic copies, which the potential finds in a cell of 240 atoms.", "The limiting hop is that of DFT's path, and needn't be the one that sets the potential's own barrier.", "An element's sites are numbered in the order in which the structure lists them.", "The search follows a limited number of forms and hops, and can miss a lower path.", "Fixed settings of the search for hops, unless a run says otherwise: BFGS relaxes the defect's forms to 0.015 eV/Å or for 150 steps, whichever comes first. Each hop is first relaxed halfway along, in up to 5 of the roomiest ways past the atoms in between. Only hops that may bear on a barrier, and a few more, get a band, by one of those ways. Another way gets one only if its middle lies below that band's top, so a lower way can be missed. A band starts with 5 to 9 images between its ends, and has springs of 1 eV/Å² and the improved tangent. FIRE moves it to 0.3 eV/Å or for 25 steps, and then, with its top image climbing and looser limits for the others, to 0.04 eV/Å or for 80 steps. A band that passes a resting place is split there. A top image that hasn't settled is then moved on its own, by BFGS. A hop is given up if its ends relax to other places, if over 0.12 eV/Å is left on its top image, or if an atom jumps over 2.2 Å between images. In a larger cell BFGS relaxes each form and saddle to 0.01 eV/Å or for 110 steps, with a saddle kept from moving along its unstable mode, or along its band if none is found. It counts as lost there if its fastest atom's distance to one of its 4 nearest neighbours changes by over 0.3 Å. Any band still running 120 minutes into the search is stopped, and so is any relaxation at 180 minutes.", "Fixed settings of the denser bands in PET-MAD: up to 12 hops that still have no saddle, and may decide the easiest path or the barrier that was asked for, get such bands from two starts, and keep the lower. Those have 7 to 35 images between their ends, whatever number the run has set, and springs of 5 eV/Å². FIRE moves them whole for up to 250 steps, and only then do their top images climb, by BFGS. They are given up 220 minutes into the search, and in this potential the search's other two limits on time are 180 minutes longer than usual.", "Fixed settings of DFT's correction of a hop: it takes up to 10 quasi-Newton steps, which start from the potential's force constants and move no atom over 0.2 Å. They end once the next is predicted to change the energy by under 0.02 eV, or 0.06 after the last that is allowed, and that change is added. A saddle whose first forces reach 0.15 eV/Å (rms) is also tested by a step off it, if any step is left.", "The values leave out spin–orbit coupling."], "structure": {"cell": {"a": 7.276, "c": 17.762}, "sites": [["Cu", "3a", 0, 0, 0], ["Cu", "9b", 0.1632, 0.8368, 0.2067], ["Sn", "3a", 0, 0, 0.4279], ["P", "3a", 0, 0, 0.873], ["P", "9b", 0.1631, 0.8369, 0.832], ["P", "9b", 0.1647, 0.8353, 0.7092], ["P", "9b", 0.1713, 0.8287, 0.3326]], "relaxed_in": "r²SCAN", "starting_structure": "a calculated one from the Materials Project"}, "values": {"barrier_in_all_three_directions_eV": 2.4, "hops_calculated_in_DFT": [{"between": "Cu2 and Cu1", "length_Å": 4.21, "saddle_above_the_lowest_form_eV": 2.36}, {"between": "Cu2 and Cu1", "length_Å": 4.28, "saddle_above_the_lowest_form_eV": 2.4}], "neighbours_of_the_moving_ion": {"at_the_limiting_saddle": "4 P at 2.25 to 2.28 Å, 1 more P at 3.24 Å and 2 Cu at 3.27 to 3.43 Å", "nearest_other_atom_there": "P at 3.28 Å", "nearest_P_there_had_they_not_moved": "2.11 to 2.18 Å", "nearest_P_when_it_is_on_its_lattice_site": "4 at 2.26 Å"}, "size_correction_in_the_barrier_eV": 0.02, "by_the_learned_potential_alone": {"barrier_in_all_three_directions_eV": 2.2, "energies_along_the_limiting_hop_without_size_correction_eV": [0.0, 0.38, 1.09, 1.8, 2.15, 1.94, 1.36, 0.56, 0.33], "limiting_hop_bows_by_Å": 0.3}}, "ground_state": {"method": "r²SCAN", "program": "dft", "energy_above_hull_meV_per_atom": 0, "magnetic_order": "none"}, "notes_on_the_results": {"notes": ["As the potential relaxes it, without DFT, the vacancy is lowest at Cu2. It is 0.33 eV higher at Cu1.", "On the potential's vacancy and saddle, r²SCAN found forces of 0.11 eV/Å (rms). Relaxing them in r²SCAN moved atoms by up to 0.13 Å. That took 1 step for the vacancy and 1 step for the saddle.", "Of 4 candidate hops, the potential has a finished band for each. With no correction for the cell's size, it has the limiting hop's top at 2.15 eV. The lowest hops that this calculation left to the potential are one from Cu2 to Cu2, of 3.56 Å along a, with its top at 1.04 eV; one from Cu2 to Cu2, of 3.71 Å along a, at 1.07 eV.", "The easiest path, which crosses the crystal in the ab plane, takes 1.16 eV, by a calculation that rests partly on structures which only the potential relaxed.", "In the supercell the potential has 1.07 eV for the saddle that limits its own easiest path, and on the same structures, with no atom moved, a second potential, PET-OMat, has 0.90 eV.", "The remaining notes are on the crystal's structure and ground state.", "At its size, the gap in r²SCAN is typically 20 to 40% too narrow, by our tests, and can be under half the real one."]}, "run_times": {"this_property": ["The learned potential PET-MAD, relaxations and nudged elastic bands for a vacancy's hops, then single points of the smaller cell in PET-OMat (59 atoms, at least 4 paths, minima and saddles relaxed again with 239 atoms): 2.4 min on 16 vCPUs (AMD EPYC).", "The learned potential PET-MAD, finite-difference Hessian to precondition DFT's steps, 3 runs (59 atoms): 53 to 57 s each on 4 vCPUs (AMD EPYC), summing to 2.8 min.", "r²SCAN single point, 4 runs (59 atoms, 4 k-points, charged cell): 24 to 29 s each on 4 vCPUs (AMD EPYC), summing to 1.8 min.", "r²SCAN single point, 2 runs (59 atoms, 4 k-points, charged cell): 10 to 11 s each on 16 vCPUs (AMD EPYC).", "Together these used 62 vCPU-minutes."]}}